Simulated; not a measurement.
{"formula": "K3YSc2Se6", "space_group": "C2/m", "property": "band gap", "method": {"name": "HSE06, without phonons or spin–orbit coupling, but for the values that name the coupling", "program": "dft", "known_error": "In our tests on 150 semiconductors to which it gave 1 to 4 eV, HSE06 missed the measured gap by 0.3 eV on average, and was up to about 1 eV too narrow in ionic ones."}, "notes": ["HSE06's band edges were sought on its k-mesh, at points where the ground state's bands lie at or near their edges, and where its own levels pointed to a narrower gap. So a place that symmetry doesn't fix is usually taken from those bands, and is only rough.", "The change that spin–orbit coupling makes to the gap is from HSE06 made self-consistent with it.", "In our tests on 16 gaps under 4 eV, HSE06 with the coupling was 0.2 eV narrower than measured on average, and it can be 1 eV narrower in an ionic crystal.", "Coordinates of k are in the reciprocal axes of the conventional cell."], "values": {"band_gap_eV": 2.44, "gap_type": "indirect", "valence_top_at": "Γ", "conduction_bottom_at": "zone-boundary point k = (0, 1, 0)", "least_direct_gap_eV": 3.09, "least_direct_gap_at": "near k = (0, 0.85, 0)", "band_gap_with_spin_orbit_eV": 2.29, "least_direct_gap_with_spin_orbit_eV": 3.05}, "structure": {"cell": {"a": 7.005, "b": 12.131, "c": 7.882, "beta": 107.26}, "sites": [["K", "2a", 0, 0, 0], ["K", "4g", 0, 0.3364, 0], ["Y", "2d", 0, 0.5, 0.5], ["Sc", "4h", 0, 0.167, 0.5], ["Se", "4i", 0.2214, 0, 0.7001], ["Se", "8j", 0.2398, 0.3273, 0.7011]], "relaxed_in": "r²SCAN+rVV10", "starting_structure": "a calculated one from the Alexandria database"}, "ground_state": {"method": "r²SCAN+rVV10", "program": "dft", "energy_above_hull_meV_per_atom": 7, "band_gap_eV": 1.87, "magnetic_order": "none"}, "run_times": {"this_property": ["HSE06 single point with band energies, 2 runs (12 atoms, bands at 5 k-points): 13 s (18 k-points) and 19 s (30 k-points) on 16 vCPUs (AMD EPYC).", "r²SCAN+SOC single point with band energies (12 atoms, 3×3×3 k-mesh, with a search for the band edges over many further k-points): 13 s on 16 vCPUs (AMD EPYC).", "HSE06+SOC single point with band energies (12 atoms, 18 k-points, bands at 2 k-points): 84 s on 32 vCPUs (Intel Xeon).", "r²SCAN single point, 2 runs (12 atoms): 11 s (30 k-points) and 25 s (135 k-points) on 4 vCPUs (Intel Xeon).", "r²SCAN single point with band energies (12 atoms, 30 k-points, bands at 77 k-points): 7 s on 16 vCPUs (AMD EPYC).", "r²SCAN single point with band energies, 2 runs (12 atoms, 30 k-points): 18 s (bands at 18 k-points) and 32 s (bands at 27 k-points) on 4 vCPUs (Intel Xeon).", "Together these used 64 vCPU-minutes."]}}